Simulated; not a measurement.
{"material": "amorphous Si₅₅H₄₅ at 2.042 g/cm³", "nominal_atomic_percent": {"H": 45.0, "Si": 55.0}, "how_its_cells_were_made": "Learned potentials (NEPs) cooled 6 melts of about 147 atoms (starting temperature 1900 to 2100 K) at 4.2 to 270 K/ps, at the stated density. Of several coolings of each, the amorphous one of lowest energy was annealed by the learned potential PET-MAD. The amorphous ones were 6 from NEP89. VASP, in r²SCAN+rVV10 without spin, then relaxed each glass's atoms at 0 K. Springs hindered gas molecules from forming while it was hot. The density is an input. So fast a quench leaves far more dangling bonds than a real film has, and the composition may really crystallise or unmix.", "cell": "Number 6 of 6. One cell's values scatter about the glass's.", "atoms_in_the_cell": {"H": 66, "Si": 81}, "structure": {"method": "A learned potential's quench, last relaxed in r²SCAN+rVV10 by our DFT code.", "cubic_cell_side_angstrom": 12.394, "positions_angstrom": {"H": [[0.1, 4.51, 2.59], [11.63, 1.93, 0.2], [4.38, 10.14, 9.64], [0.46, 1.73, 1.92], [9.39, 4.82, 11.76], [11.14, 5.14, 0.61], [1.46, 11.92, 7.09], [2.2, 5.08, 8.49], [11.01, 2.99, 1.9], [2.04, 9.65, 7.41], [6.38, 6.92, 5.5], [7.87, 4.26, 8.75], [5.18, 0.5, 9.93], [6.12, 3.35, 9.17], [1.98, 3.21, 4.58], [11.45, 5.01, 10.88], [1.95, 1.1, 5.75], [10.23, 7.01, 1.77], [0.6, 4.3, 12.37], [4.37, 8.98, 7.56], [6.81, 4.37, 4.53], [8.55, 8.48, 2.81], [3.88, 3.27, 7.28], [7.04, 3.14, 2.54], [11.55, 8.25, 3.07], [2.51, 7.49, 6.95], [3.82, 3.58, 9.4], [12.17, 10.29, 7.73], [1.54, 2.04, 12.34], [7.74, 2.22, 8.61], [9.76, 3.26, 12.13], [6.64, 8.04, 12.34], [2.66, 11.28, 9.06], [7.5, 1.17, 12.03], [7.2, 4.12, 6.88], [1.87, 4.91, 6.33], [5.02, 5.46, 6.52], [2.96, 8.08, 9.23], [7.77, 3.35, 10.85], [2.65, 10.41, 11.26], [9.15, 11.21, 4.85], [3.84, 4.27, 5.12], [8.84, 8.2, 0.68], [2.18, 2.25, 2.45], [12.22, 11.97, 5.42], [0.66, 6.84, 6.69], [0.36, 10.09, 5.57], [11.31, 7.54, 5.27], [5.8, 1.4, 8.26], [3.25, 1.34, 8.56], [5.14, 3.37, 3.1], [9.85, 9.27, 8.12], [10.69, 9.76, 5.94], [11.05, 0.25, 1.72], [11.01, 11.66, 11.53], [10.85, 9.77, 0.98], [2.89, 4.25, 3.38], [7.9, 8.84, 5.26], [4.08, 7.47, 5.67], [0.29, 10.5, 11.98], [11.1, 10.92, 3.52], [0.47, 9.28, 9.75], [9.22, 12.26, 10.11], [2.53, 10.84, 5.02], [9.89, 7.21, 3.63], [0.09, 0.47, 11.17]], "Si": [[5.98, 10.85, 12.23], [7.28, 9.14, 9.26], [6.65, 0.63, 3.33], [4.29, 11.65, 6.22], [9.68, 11.32, 3.35], [3.42, 5.23, 2.42], [2.0, 1.83, 9.19], [0.81, 7.63, 0.82], [4.25, 7.54, 11.53], [10.36, 8.64, 6.85], [10.57, 5.34, 7.93], [5.25, 6.63, 2.89], [11.67, 0.83, 4.82], [4.32, 3.1, 5.87], [1.58, 4.09, 9.4], [9.72, 2.97, 2.62], [3.59, 7.77, 7.93], [12.21, 7.38, 4.09], [6.36, 10.74, 3.42], [6.62, 3.46, 5.69], [2.93, 11.59, 1.76], [7.41, 6.08, 2.36], [2.88, 11.76, 11.86], [5.27, 5.4, 11.49], [10.34, 11.28, 10.27], [11.69, 4.29, 9.6], [8.5, 5.59, 8.91], [3.7, 4.22, 0.32], [5.15, 6.07, 7.87], [12.06, 5.07, 3.9], [8.71, 0.5, 0.19], [9.1, 1.9, 8.1], [9.43, 0.42, 5.36], [11.18, 6.62, 0.71], [9.36, 11.99, 7.45], [8.24, 9.87, 2.39], [4.93, 0.31, 11.38], [7.21, 7.19, 7.95], [5.32, 9.39, 10.52], [1.45, 9.87, 4.59], [4.82, 10.28, 1.79], [11.96, 7.17, 7.64], [7.9, 3.96, 1.65], [8.92, 6.06, 11.08], [11.47, 11.47, 8.29], [5.18, 2.07, 2.36], [10.82, 2.16, 9.62], [0.93, 10.89, 2.57], [6.04, 0.31, 7.28], [12.24, 0.56, 2.57], [9.91, 4.29, 4.48], [7.8, 7.2, 0.36], [0.03, 1.15, 8.27], [10.09, 3.48, 6.62], [12.34, 9.77, 0.84], [6.89, 3.75, 11.98], [12.13, 2.46, 6.37], [8.26, 10.6, 0.16], [3.16, 1.2, 2.84], [5.32, 7.79, 4.94], [2.53, 11.03, 7.6], [8.84, 6.31, 4.17], [5.92, 10.04, 5.58], [3.32, 1.08, 5.14], [2.34, 7.29, 2.44], [5.07, 4.37, 9.43], [10.37, 1.94, 11.84], [4.26, 8.09, 1.41], [1.9, 7.03, 11.27], [2.01, 7.65, 4.68], [7.25, 1.26, 5.45], [5.1, 2.36, 0.09], [1.46, 1.01, 11.27], [0.22, 7.81, 9.8], [7.31, 10.8, 7.57], [1.1, 4.05, 5.41], [8.76, 0.88, 2.47], [1.79, 4.72, 11.6], [9.14, 9.4, 10.75], [8.42, 7.65, 6.02], [10.62, 7.62, 11.06]]}}, "density": {"method": "It's an input.", "g_per_cm3": 2.04}, "pressure": {"method": "The static pressure at that density, in r²SCAN+rVV10 by our DFT code.", "known_error": "It was within 1.5 GPa of VASP's in 19 films. It depends on the quench, and isn't a prediction of a deposited film's stress.", "gpa": 6.5}, "thermal_conductivity": {"method": "Calculated by the harmonic theory of Allen and Feldman, in r²SCAN+rVV10 without spin, by our plane-wave PAW DFT code. That relaxed the cell's atoms again at its volume, to 0.003 eV/Å, and found its force constants by perturbation theory, at 500 eV and the k-point (¼, ¼, ¼). They were interpolated to 4×4×4 wavevectors, with the long-ranged forces of the Born charges. A mode's diffusivity sums its couplings to the others by the heat flux, and we gave that sum's delta function a Gaussian's standard deviation of 1.1 meV, which is four spacings of the lower half of the modes. The modes have Bose–Einstein statistics, and the structure is frozen at every temperature. Anharmonicity, the long free paths of sound waves, any electrons' heat and a film's interfaces are left out.", "known_error": "It failed its check, and can read far too low. For 17 films of silicon nitride, silicon and carbon at room temperature, it gave a median 0.7 of the measured value, and 0.4 to 1.0 for eight in ten. It told them apart no better than one constant does. Hydrogenated silicon came out at a third of the measured value, and a bulk diamond-like carbon at under a tenth. Three carbon films read 0.8 to 1.5 at room temperature, and 0.4 to 0.9 at 100 K.", "at_300_k_w_per_m_k": 0.524, "along_x_y_and_z_at_300_k_w_per_m_k": [0.534, 0.503, 0.536], "by_temperature_w_per_m_k": {"100 K": 0.324, "150 K": 0.405, "200 K": 0.46, "250 K": 0.498, "300 K": 0.524, "400 K": 0.557, "500 K": 0.576, "600 K": 0.587}}, "dielectric_response": {"method": "Perturbation theory in r²SCAN+rVV10 by our DFT code, on a shifted 2×2×2 mesh, with the ions' part from the harmonic modes at Γ. One soft mode can dominate that part in a cell.", "known_error": "These weren't checked against measurements, and defect levels in a quenched cell's gap can inflate them. In 16 cells the electronic constant was a median 7% above that of a method in VASP, and the static one 11%.", "electronic_dielectric_constant": 9.27, "static_dielectric_constant": 10.9, "mean_born_charges_e": {"H": -0.57, "Si": 0.46}}, "run_times": ["r²SCAN+rVV10 relaxation, perturbation theory with a field and Allen–Feldman sums in our DFT code (147 atoms): 2,111 s on 16 vCPUs (AMD EPYC)."]}